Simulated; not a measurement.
{"formula": "Y2IrGa2", "space_group": "C2/m", "property": "Bader charges", "method": {"name": "r²SCAN, with Bader's analysis of the density", "program": "our DFT code", "known_error": "In our tests on over 100 crystals, our DFT code's and VASP's mean charges of an element differed by 0.01 e in the median, and by about 0.3 e at most, in perchlorates, where our DFT code's match a calculation with all the electrons."}, "notes": ["Sites are numbered by element in the order of the structure's list, and are given only where an element's atoms differ by 0.05 e or more.", "A Bader charge is not an oxidation state: in a salt it's usually smaller, and in an alloy it also counts how the atoms share the space.", "Our own script averages the atoms' charges, and gives any maximum of the density on a bond between two like atoms of a non-metal or metalloid to those atoms.", "Electrons between the atoms, as in an electride, count as an atom's unless the density has a maximum there.", "The values leave out spin–orbit coupling."], "values": {"mean_charges_e": {"Y": 1.66, "Ir": -1.84, "Ga": -0.74}, "charges_of_unlike_sites_e": {"Ga1": -0.16, "Ga2": -1.32}, "mean_basin_volumes_Å3": {"Y": 16.5, "Ir": 27.4, "Ga": 22.6}}, "structure": {"cell": {"a": 10.854, "b": 4.243, "c": 10.328, "beta": 117.43}, "sites": [["Y", "4i", 0.0048, 0, 0.3293], ["Y", "4i", 0.1871, 0, 0.1192], ["Ir", "4i", 0.2755, 0, 0.647], ["Ga", "4i", 0.3543, 0, 0.445], ["Ga", "4i", 0.4819, 0, 0.1157]], "relaxed_in": "r²SCAN", "starting_structure": "a calculated one from the Alexandria database"}, "ground_state": {"method": "r²SCAN", "program": "our DFT code", "energy_above_hull_meV_per_atom": 12, "magnetic_order": "none"}, "run_times": {"this_property": ["Our DFT code, r²SCAN single point with Bader charges (10 atoms, 480 k-points): 17 s on 16 vCPUs (AMD EPYC)."]}}